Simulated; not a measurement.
{"formula": "Sc5IrPt2", "space_group": "Pbam", "property": "Mössbauer parameters", "of": {"nucleus": "193Ir"}, "method": {"name": "r²SCAN", "program": "dft", "known_error": "These runs use's own PAW data, which differ from the ground state's."}, "notes": ["Spin–orbit coupling is left out, which can move the gradients at and beside Ir and Pt. In our tests it moved some heavy elements' by next to nothing, and Bi's in Bi₂Se₃ by over half."], "values": {"sites": {"Ir": {"isomer_shift_mm_per_s": 2.87, "quadrupole_splitting_mm_per_s": -6.37, "Vzz_1e21_V_per_m2": -40.2, "asymmetry": 0.41, "Vzz_axis": "at 81° to its shortest bond (to Sc)"}}}, "structure": {"cell": {"a": 6.241, "b": 11.012, "c": 4.508}, "sites": [["Sc", "2a", 0, 0, 0], ["Sc", "4g", 0.1516, 0.2832, 0], ["Sc", "4h", 0.1741, 0.5999, 0.5], ["Ir", "2c", 0, 0.5, 0], ["Pt", "4h", 0.0842, 0.8485, 0.5]], "relaxed_in": "r²SCAN", "starting_structure": "a calculated one from the Alexandria database"}, "ground_state": {"method": "r²SCAN", "program": "dft", "energy_above_hull_meV_per_atom": 43, "magnetic_order": "none"}, "notes_on_the_results": {"notes": ["The parameters are for atoms at rest. Velocities are for the γ ray of 73 keV. The splitting has the sign of eQVzz, for the ground level's tabulated quadrupole moment Q of +751 mb (Stone, IAEA, INDC(NDS)-0833, 2021).", "By Löwdin's projections in the DFT code, Ir's d orbitals hold 8.20 electrons, and dxy + dx²−y² − (dxz + dyz)/2 − dz² is +0.01, with z along the axis of Vzz. These counts move charge from anions to cations, so they compare only between sites with like neighbours, and to about 0.03 electron. A positive imbalance makes Vzz more positive, but uneven p orbitals, which aren't counted, often outweigh it.", "The isomer shift is against Ir metal, from the density at the nucleus by a straight line that is fitted to the measured shifts of 7 sites. So few sites make the known error itself unsure, and five of them are complex ions, which we calculated in salts of our own choice."]}, "run_times": {"this_property": ["r²SCAN single point with electric field gradients (16 atoms, 560 k-points): 3.0 min on 4 vCPUs (Intel Xeon).", "r²SCAN single point with electric field gradients on a coarser k-mesh as a check (16 atoms, 288 k-points): 98 s on 4 vCPUs (Intel Xeon).", "r²SCAN single point (16 atoms, 288 k-points): 25 s on 16 vCPUs (AMD EPYC).", "Together these used 25 vCPU-minutes."]}}